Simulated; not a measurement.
{"formula": "Ba5Au4In", "space_group": "P4/mmm", "property": "plasma frequency and Fermi velocity", "method": {"name": "r²SCAN", "program": "The DFT code and BoltzTraP2 26.3.1", "known_error": "In our tests on 28 metals, its plasma frequencies missed the measured ones by 13% in the median and were mostly too high, most of all in the magnets Fe and FeSn, at 1.7 and 2.6 times the measured."}, "notes": ["BoltzTraP2 interpolated the bands from 1071 irreducible k-points. The sums over the Fermi surface are at 300 K, without spin–orbit coupling. The plasma frequency is Drude's, unscreened. All electrons are taken to have one mean free path λ, which isn't calculated. Correlations that make electrons heavier are left out."], "values": {"plasma_frequency_eV": 3.84, "rms_fermi_velocity_1e5_m_per_s": 4.81, "resistivity_times_mean_free_path_1e-16_ohm_m2": 17.8, "lowest_plasma_frequency_eV": 3.22, "highest_plasma_frequency_eV": 4.12, "resistivity_times_mean_free_path_along_best_axis_1e-16_ohm_m2": 15.1, "resistivity_times_mean_free_path_along_worst_axis_1e-16_ohm_m2": 27.5}, "structure": {"cell": {"a": 4.007, "c": 20.57}, "sites": [["Ba", "1a", 0, 0, 0], ["Ba", "2g", 0, 0, 0.1928], ["Ba", "2g", 0, 0, 0.3865], ["Au", "2h", 0.5, 0.5, 0.0962], ["Au", "2h", 0.5, 0.5, 0.289], ["In", "1d", 0.5, 0.5, 0.5]], "relaxed_in": "r²SCAN", "starting_structure": "a calculated one from the Alexandria database"}, "ground_state": {"method": "r²SCAN", "program": "dft", "energy_above_hull_meV_per_atom": 36, "magnetic_order": "none"}, "notes_on_the_results": {"notes": ["The plasma frequency is 4.12 eV in the ab plane and 3.22 along c, with a root mean square of 3.84. On their own k-mesh, these sums have 0.81 states per eV and atom at the Fermi level.", "The resistivity times λ is 15.1 × 10⁻¹⁶ Ω m² in the ab plane and 27.5 along c, with a harmonic mean of 17.8."]}, "run_times": {"this_property": ["r²SCAN single point with band energies (10 atoms, 128 k-points, bands at 40 k-points): 26 s on 4 vCPUs (AMD EPYC).", "r²SCAN single point with band energies, 8 runs (10 atoms, 128 k-points): from 12 s (bands at 84 k-points) to 47 s (bands at 1,071 k-points) on 16 vCPUs (AMD EPYC), summing to 3.3 min.", "BoltzTraP2, band interpolation and Boltzmann transport, 5 runs (10 atoms, 10 bands): from 4 s (40 irreducible k-points) to 11 s (1,071 irreducible k-points) on 4 vCPUs (AMD EPYC), summing to 31 s.", "Together these used 57 vCPU-minutes."]}}